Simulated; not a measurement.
{"formula": "Y2O3", "space_group": "Ia-3", "property": "the elastic constants, and the bulk, shear and Young's moduli", "method": {"name": "small strains, starting from the crystal as relaxed in revTPSS", "program": "VASP 6.6.1", "run_in": "revTPSS", "as_run": ["VASP strained the relaxed crystal, in revTPSS."], "in_general": "The cell is strained slightly along each independent direction, its atoms are relaxed, and the elastic constants are read from the stresses, in the ground state's own method and magnetic order. The moduli are Hill's means for a dense polycrystal at 0 K. They say how a perfect crystal gives at first, and nothing of when it yields or breaks. Our DFT code, VASP or ABINIT gives the forces and stresses, and our own scripts fit the constants to them. Outside our DFT code they also relax the atoms, and they correct VASP's stress for its cutoff."}, "notes": ["VASP strained the relaxed crystal, in revTPSS."], "values": {"bulk_modulus_in_GPa": 141, "shear_modulus_in_GPa": 63, "Young's_modulus_in_GPa": 164}, "structure": {"cell": {"a": 10.628}, "sites": [["Y", "8a", 0, 0, 0], ["Y", "24d", 0.2828, 0, 0.25], ["O", "48e", 0.0984, 0.1407, 0.6299]], "relaxed_in": "revTPSS", "starting_structure": "a measured one from the Crystallography Open Database"}, "notes_on_the_results": {"notes": ["Elastic constants in GPa (atoms relaxed under strains of about 1%): C₁₁ = 210, C₁₂ = 106, C₄₄ = 70.7.", "A polycrystal, by Hill's mean: bulk modulus 141 GPa, shear modulus 62.6 GPa, Young's modulus 164 GPa, Poisson's ratio 0.31."]}, "run_times": {"this_calculation": ["The learned potential PET-OMat, finite-difference Hessian to precondition DFT's relaxation, 3 runs (40 atoms): 12 to 14 s each on 4 vCPUs (Intel Xeon), summing to 39 s.", "VASP, revTPSS relaxation in a fixed cell for the elastic constants, 2 runs (40 atoms, 32 k-points, 3 steps): 15 to 16 min each on 32 vCPUs.", "VASP, revTPSS relaxation in a fixed cell for the elastic constants (40 atoms, 32 k-points, 2 steps): 9.7 min on 16 vCPUs (AMD EPYC).", "Together these used 19 vCPU-hours."]}}